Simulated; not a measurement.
{"formula": "La2PdAu3Al4", "space_group": "P-4m2", "property": "electric field gradients and quadrupole couplings", "method": {"name": "r²SCAN", "program": "our DFT code", "known_error": "These runs use's own PAW data, which differ from the ground state's."}, "notes": ["The gradients are for atoms at rest. Vzz is the tensor's principal value of largest size. A coupling is the size of eQVzz/h, for the isotope's tabulated quadrupole moment Q (Stone, IAEA, INDC(NDS)-0833, 2021). A site's number counts its element's sites in the structure's order.", "Spin–orbit coupling is left out, which can move the gradients at and beside Au. In our tests it moved some heavy elements' by next to nothing, and Bi's in Bi₂Se₃ by over half.", "At La, Pd, Al1, Al2 and Al3, a coarser mesh of k-points may change the gradient by up to a quarter, or by 0.04 × 10²¹ V/m² where it is small."], "values": {"sites": {"La": {"Vzz_1e21_V_per_m2": 6.18, "asymmetry": 0.02, "isotope": "139La", "quadrupole_coupling_size_MHz": 30.8, "highest_NQR_line_MHz": 6.6}, "Pd": {"Vzz_1e21_V_per_m2": 1.98, "asymmetry": 0.0, "isotope": "105Pd", "quadrupole_coupling_size_MHz": 31.7, "highest_NQR_line_MHz": 9.5}, "Au1": {"Vzz_1e21_V_per_m2": -3.93, "asymmetry": 0.0, "Vzz_axis": "along c", "isotope": "197Au", "quadrupole_coupling_size_MHz": 52.0, "highest_NQR_line_MHz": 26.0}, "Au2": {"Vzz_1e21_V_per_m2": 6.0, "asymmetry": 0.01, "Vzz_axis": "along c (towards a neighbouring Al)", "isotope": "197Au", "quadrupole_coupling_size_MHz": 79.4, "highest_NQR_line_MHz": 39.7}, "Al1": {"Vzz_1e21_V_per_m2": -0.91, "asymmetry": 0.0, "isotope": "27Al", "quadrupole_coupling_size_MHz": 3.24, "highest_NQR_line_MHz": 0.971}, "Al2": {"Vzz_1e21_V_per_m2": -0.86, "asymmetry": 0.0, "isotope": "27Al", "quadrupole_coupling_size_MHz": 3.04, "highest_NQR_line_MHz": 0.912}, "Al3": {"Vzz_1e21_V_per_m2": 0.16, "asymmetry": 0.08, "isotope": "27Al", "quadrupole_coupling_size_MHz": 0.563, "highest_NQR_line_MHz": 0.169}}}, "structure": {"cell": {"a": 4.434, "c": 10.432}, "sites": [["La", "2g", 0, 0.5, 0.249], ["Pd", "1a", 0, 0, 0], ["Au", "1b", 0.5, 0.5, 0], ["Au", "2g", 0, 0.5, 0.6319], ["Al", "1c", 0.5, 0.5, 0.5], ["Al", "1d", 0, 0, 0.5], ["Al", "2g", 0, 0.5, 0.8773]], "relaxed_in": "r²SCAN", "starting_structure": "a calculated one from the Alexandria database"}, "ground_state": {"method": "r²SCAN", "program": "our DFT code", "energy_above_hull_meV_per_atom": 0, "magnetic_order": "none"}, "notes_on_the_results": {"notes": ["By Löwdin's projections in our DFT code, Au1's d orbitals hold 9.56 electrons, and dxy + dx²−y² − (dxz + dyz)/2 − dz² is 0.00, with z along the axis of Vzz; Au2's d orbitals hold 9.52 electrons, and dxy + dx²−y² − (dxz + dyz)/2 − dz² is −0.01, with z along the axis of Vzz. These counts move charge from anions to cations, so they compare only between sites with like neighbours, and to about 0.03 electron. A positive imbalance makes Vzz more positive, but uneven p orbitals, which aren't counted, often outweigh it.", "The gradient at Pd is what is left of large parts that cancel. In our repeats of gradients over 0.3 × 10²¹ V/m² that passed our other checks, our DFT code's and VASP's sizes differed by over a quarter at 3 of 36 sites of Pd.", "The gradient at Au1 and Au2 is less sure than the known error says. Those of linear gold(I) were 11 to 38% too small, and those of square-planar gold(III) up to 1.9 mm/s off, most of all where the measured one is near zero."]}, "run_times": {"this_property": ["Our DFT code, r²SCAN single point with electric field gradients (10 atoms, 1,960 k-points): 87 s on 4 vCPUs (Intel Xeon).", "Our DFT code, r²SCAN single point with electric field gradients on a coarser k-mesh as a check (10 atoms, 968 k-points): 52 s on 4 vCPUs (Intel Xeon).", "Our DFT code, r²SCAN single point (10 atoms, 432 k-points): 37 s on 4 vCPUs (AMD EPYC).", "Together these used 12 vCPU-minutes."]}}